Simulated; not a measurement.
{"material": "GaN with La on 33.3% of the cation sites, as a (0001) film at -3% biaxial strain", "series": ["GaN with 16 X on cation sites, in a cell of 48 formula units, as a film at -3% strain: the element X changes", "GaN with n La on cation sites, in a cell of 48 formula units, as a film at -3% strain: the number n changes", "GaN with 16 La on cation sites, in a cell of 48 formula units, as a film: the strain changes"], "method": "Plane-wave PAW DFT in our DFT code, with static nuclei, in a neutral periodic cell of 48 formula units, Ga32La16N48. Structures were searched with the learned potential PET-MAD, which also proposed the steps, and relaxed on r²SCAN+rVV10's forces at the k-point (¼, ¼, ¼). Values in r²SCAN, PBEsol and LDA are each relaxed again in that functional, on its own lattice, and HSE06's are single points on the r²SCAN+rVV10 structures. Energies, gaps and charges are taken on four k-points that include Γ, after a search for lower electronic states, which also tries spin in the main method, and in the others if the gap is narrow. A gap is between the last filled and the first empty level there, a defect's included. The smooth cutoff is centred at 570 eV, or 510 eV in HSE06. The film is a bulk cell with no surfaces, whose plane is held at this strain from the same composition's stress-free wurtzite phase (positive is tensile). Its height is free. The cations are in one fixed quasi-random arrangement. Coordinations are Hoppe's effective ones, with their weighted bond lengths. The layered structure is the wurtzite's own cell, relaxed with each column's mean buckling held at zero, so it needn't be a minimum. Two cells' levels are lined up by the mean electrostatic potential at their N atoms. There is no vibrational, surface or interface energy.", "known_errors": ["The checks against measurements give mean differences, for r²SCAN+rVV10 unless another method is named. Our marks were set beforehand. A value's is in brackets, and changes between compositions or stresses have to be within 50% of their size, with 80% going the right way.", "The lattice constant a, against AlScN and GaScN films: 0.8% off on 13 values (mark 1%); the changes are 31% off; 9 of 9 go the right way. This met our marks.", "The ratio c/a, against AlScN, AlBN, GaScN and ZnMgO films: 0.9% off on 20 values (mark 1.5%); the changes are 33% off; 12 of 12 go the right way. This met our marks.", "The HSE06 gap, against AlScN, AlBN, AlYN and ZnMgO films: 12% off on 13 values (mark 10%); the changes are 39% off; 7 of 8 go the right way. This missed our marks.", "The dopant's share past which rock salt is lower than wurtzite, against where it first appears in films: 33% off on 4 values (mark 25%). This missed our marks. It's 49% against 35 to 40% in AlScN, 37% against 58% in ZnMgO, and 19% against 30% in AlCrN.", "Other dopants weren't checked, nor the effects of vacancies or strain.", "VASP's r²SCAN+rVV10 differs by 1% on 7 energies (of 339 meV per formula unit on average).", "In undoped crystals, on 33 energies (of 350 meV per formula unit on average), the differences from the RPA are 3% for r²SCAN+rVV10, 5% for r²SCAN, 9% for PBEsol, 6% for LDA and 4% for HSE06.", "A doped cell's stress-free phases are searched twice, the second time harder. So a lower form may remain.", "Another quasi-random arrangement of the dopants changed 36 energies between phases by 5% on average, and 27 meV per formula unit at most."], "changes": {"from": "GaN with La on 33.3% of the cation sites, as a (0001) film at 0% biaxial strain", "the wurtzite phase's gap, in eV": {"r²SCAN+rVV10": 0.11, "r²SCAN": 0.11, "PBEsol": 0.08, "LDA": 0.11, "HSE06": 0.09, "methods_agree_on_the_sign": "yes"}, "the wurtzite phase's last filled and first empty levels, in eV": {"HSE06": [-0.01, 0.08]}}, "phases": {"wurtzite": {"search": "PET-MAD relaxed 17 starts, of which 17 kept this phase, and r²SCAN+rVV10 refined 1.", "r²SCAN+rVV10": {"a_A": 3.328, "c_A": 5.738, "c_over_a": 1.724, "mean_u": 0.3707, "least_and_most_buckling_of_a_column_A": [0.33, 1.01], "volume_per_cation_site_A3": 27.52, "by_element": {"Ga": {"coordination": 3.8, "bond_A": 1.957, "bader_charge_e": 1.59}, "La": {"coordination": 4.1, "bond_A": 2.381, "bader_charge_e": 1.83}, "N": {"coordination": 3.1, "bond_A": 1.995, "bader_charge_e": -1.67}}, "mean_stress_in_the_plane_GPa": -5.0}, "r²SCAN": {"a_A": 3.341, "c_A": 5.753}, "PBEsol": {"a_A": 3.328, "c_A": 5.659}, "LDA": {"a_A": 3.293, "c_A": 5.615}, "gap_eV": {"r²SCAN+rVV10": 1.61, "r²SCAN": 1.63, "PBEsol": 1.2, "LDA": 1.31, "HSE06": 2.38}}, "layered hexagonal (held flat)": {"not_found": "In r²SCAN+rVV10 it distorted past our own limit of 0.40 Å rms. It ended 0.80 Å rms from that lattice's sites. That end lies at +256.9 meV per formula unit from the wurtzite phase."}}, "r²SCAN+rVV10_structure_of_the_wurtzite_phase": {"cell_A": [[9.985, 0.0, 0.0], [0.0, 11.53, 0.0], [0.0, 0.0, 11.475]], "fractional_positions": {"Ga": "0.9920 0.0282 0.9272; 0.1710 0.2530 0.9882; 0.9970 0.1399 0.1826; 0.0027 0.0188 0.5006; 0.1504 0.2622 0.5069; 0.9884 0.1762 0.7283; 0.1580 0.4146 0.7538; 0.0001 0.6682 0.2890; 0.1687 0.9294 0.2845; 0.9953 0.5028 0.5273; 0.9857 0.6700 0.7602; 0.1572 0.9115 0.7466; 0.3360 0.1679 0.2583; 0.5018 0.4045 0.2478; 0.5323 0.2541 0.4656; 0.3119 0.4995 0.0191; 0.4799 0.7539 0.9952; 0.5297 0.9169 0.2581; 0.5262 0.7472 0.5059; 0.5036 0.9023 0.7368; 0.8178 0.2495 0.9519; 0.6818 0.1450 0.2569; 0.6929 0.9899 0.4899; 0.8425 0.2504 0.5074; 0.6695 0.1528 0.7110; 0.8312 0.4192 0.7364; 0.6317 0.5139 0.9841; 0.8587 0.9140 0.2672; 0.6946 0.5063 0.5079; 0.8418 0.7528 0.5174; 0.6693 0.6710 0.7334; 0.8358 0.9219 0.7291", "La": "0.1407 0.3866 0.2671; 0.9640 0.4871 0.0015; 0.0982 0.7820 0.0458; 0.1809 0.7598 0.5090; 0.3203 0.0000 0.0300; 0.5198 0.2793 0.0235; 0.3746 0.0245 0.4872; 0.3247 0.1538 0.7470; 0.5318 0.3870 0.7570; 0.3563 0.6670 0.2354; 0.3614 0.4744 0.5050; 0.3407 0.6567 0.7892; 0.6592 0.0184 0.9963; 0.8033 0.3852 0.2699; 0.7810 0.7693 0.9974; 0.6879 0.6612 0.2640", "N": "0.0163 0.9810 0.1910; 0.1699 0.2065 0.1542; 0.9986 0.1782 0.4429; 0.1443 0.4245 0.4651; 0.9994 0.0096 0.6799; 0.1401 0.2615 0.6780; 0.9963 0.1917 0.9089; 0.1694 0.4124 0.9360; 0.9688 0.5206 0.2120; 0.1597 0.7617 0.2573; 0.9834 0.6566 0.4586; 0.1636 0.9543 0.4463; 0.9956 0.5035 0.7070; 0.1447 0.7493 0.7192; 0.9603 0.6676 0.9279; 0.1477 0.9449 0.9131; 0.3513 0.9984 0.2452; 0.5157 0.2311 0.2235; 0.3280 0.2302 0.4179; 0.5709 0.4118 0.4060; 0.3291 0.9600 0.6827; 0.5106 0.2173 0.6296; 0.3368 0.1795 0.9474; 0.4635 0.4508 0.9391; 0.3355 0.4590 0.1877; 0.5402 0.7847 0.1514; 0.3765 0.6663 0.4415; 0.5492 0.8956 0.4247; 0.3246 0.4756 0.7045; 0.5169 0.7500 0.6732; 0.3057 0.6735 0.0091; 0.4955 0.8984 0.9082; 0.6947 0.9909 0.2099; 0.8293 0.2153 0.1357; 0.6914 0.1587 0.4284; 0.8465 0.4142 0.4719; 0.6695 0.9911 0.6657; 0.8253 0.2520 0.6777; 0.6569 0.1806 0.8790; 0.7708 0.4085 0.9049; 0.6416 0.4834 0.1510; 0.8714 0.7609 0.1993; 0.6883 0.6667 0.4659; 0.8574 0.9138 0.4456; 0.6845 0.5134 0.6746; 0.8340 0.7563 0.6920; 0.6160 0.6601 0.9058; 0.8394 0.9422 0.8988"}}, "run_times": ["one phase's search with PET-MAD, and its r²SCAN+rVV10 relaxations in our DFT code (96 atoms): 248 s on 4 vCPUs (AMD EPYC).", "one phase's search with PET-MAD, and its r²SCAN+rVV10 relaxations in our DFT code (96 atoms): 198 s on 8 vCPUs (AMD EPYC).", "one phase's r²SCAN+rVV10 relaxations in our DFT code as a clamped film, with starts and steps from PET-MAD (96 atoms): 180 s on 8 vCPUs (AMD EPYC).", "relaxations in our DFT code, with steps from PET-MAD, with no result as it ran out of memory: 413 s on 8 vCPUs (Intel Xeon).", "one route's r²SCAN+rVV10 relaxations and elastic bands in our DFT code, with starts and steps from PET-MAD (96 atoms): 1,074 s on 16 vCPUs (Intel Xeon).", "r²SCAN+rVV10 single points in our DFT code, with a search for lower electronic states and Bader charges (96 atoms): 279 s on 8 vCPUs (AMD EPYC).", "the phases, bands and saddle relaxed again in r²SCAN, in our DFT code, with steps from PET-MAD (96 atoms): 227 s on 8 vCPUs (AMD EPYC).", "r²SCAN single points in our DFT code, with a search for lower electronic states (96 atoms): 71 s on 8 vCPUs (Intel Xeon).", "the phases, bands and saddle relaxed again in PBEsol, in our DFT code, with steps from PET-MAD (96 atoms): 185 s on 8 vCPUs (AMD EPYC).", "PBEsol single points in our DFT code, with a search for lower electronic states (96 atoms): 56 s on 8 vCPUs (Intel Xeon).", "the phases, bands and saddle relaxed again in LDA, in our DFT code, with steps from PET-MAD (96 atoms): 178 s on 8 vCPUs (AMD EPYC).", "LDA single points in our DFT code, with a search for lower electronic states (96 atoms): 59 s on 8 vCPUs (Intel Xeon).", "HSE06 single points in our DFT code, with a search for lower electronic states (96 atoms): 457 s on 16 vCPUs (Intel Xeon)."]}